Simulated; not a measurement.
{"formula": "NaLi3Np2Se6", "space_group": "C2/m", "property": "effective masses", "method": {"name": "r²SCAN without spin–orbit coupling or phonons, as the bare bands' conductivity masses, averaged over each edge's carriers at 300 K", "program": "The DFT code and BoltzTraP2 26.3.1", "known_error": "We have no test on magnets or on bands as narrow as its electrons', whose masses depend strongly on the functional, and whose real carriers often hop as small polarons."}, "notes": ["A carrier's mass is the harmonic mean over directions.", "The distance to the next band is the least at one k-point, among the states within 0.1 eV of the edge.", "The masses are averaged over magnetic domains.", "The moments are held in their order, which a real crystal may have lost at 300 K. Another order, even of nearly the same energy, can halve or double a heavy mass.", "Values are capped at 50 mₑ. A heavier mass is only rough, and the interpolation's noise can make it far too light.", "In reality an actinide's 5f bands are much changed by spin–orbit coupling and by correlation, which are left out, so the figures for any edge that is made of them are only a rough guide.", "The remaining notes are on the crystal's structure and ground state.", "A partly filled 5f shell has several states in r²SCAN, and a calculation can end in one that is up to 0.1 eV per atom above the lowest, with another gap and another ranking of the magnetic orders.", "The ground state's moments on neptunium are the spins alone, without the orbital moments that spin–orbit coupling brings. The real moments on neptunium, and their order, may be quite different, or they may vanish.", "r²SCAN puts the filled 5f levels of neptunium too high and the empty ones too low, so the real gap may be much wider than r²SCAN's.", "r²SCAN can choose the wrong magnetic order, or give one to a crystal that really has none."], "caution": "Some of these results are doubtful; see the notes after them.", "values": {"electron_mass_mₑ": 44, "electron_masses_by_direction_mₑ": {"at 17° from the normal to the ab plane": 34, "along b": 41, "at 17° from a": "over 50"}, "electron_density_of_states_mass_mₑ": 14, "effective_density_of_conduction_states_at_300_K_per_cm3": 1.3e+21, "distance_to_the_next_conduction_band_of_its_spin_eV": 0.07, "hole_mass_mₑ": 1.8, "hole_masses_by_direction_mₑ": {"along c": 1.0, "along b": 1.6, "normal to the bc plane": 15}, "hole_density_of_states_mass_mₑ": 4.3, "effective_density_of_valence_states_at_300_K_per_cm3": 2.2e+20, "distance_to_the_next_valence_band_of_its_spin_eV": 0.0}, "structure": {"cell": {"a": 17.215, "b": 4.126, "c": 8.167, "beta": 102.09}, "sites": [["Na", "2a", 0, 0, 0], ["Li", "2c", 0, 0, 0.5], ["Li", "4i", 0.3399, 0, 0.1587], ["Np", "4i", 0.3403, 0, 0.6776], ["Se", "4i", 0.1688, 0, 0.5751], ["Se", "4i", 0.1747, 0, 0.0925], ["Se", "4i", 0.4994, 0, 0.7352]], "relaxed_in": "r²SCAN", "starting_structure": "a calculated one from the Alexandria database"}, "ground_state": {"method": "r²SCAN", "program": "dft", "energy_above_hull_meV_per_atom": 36, "magnetic_order": "antiferromagnetic"}, "notes_on_the_results": {"notes": ["Electrons: 34.5 mₑ at 17° from the normal to the ab plane, 41.1 along b and 69 at 17° from a, with a harmonic mean of 44.3. Their density-of-states mass, with all bands and valleys, is 14.2 mₑ. At the edge's own wavevector, the next band of its spin lies 0.22 eV higher. Among the states within 0.1 eV of the edge, that vertical distance falls to about 0.07 eV.", "The gap of these bands, 0.79 eV, is well under HSE06's, 1.58, so their edges may be other states than the real ones, or have other shapes.", "The magnetic cell is twice as large as the crystal's primitive cell. That folds the bands, so the next band can be the same one, brought from another wavevector."]}, "run_times": {"this_property": ["r²SCAN single point with band energies, 6 runs (24 atoms, 75 k-points, spin-polarised): from 12 min (bands at 50 k-points) to 18 min (bands at 320 k-points) on 16 vCPUs (Intel Xeon), summing to 90 min.", "BoltzTraP2, band interpolation and Boltzmann transport (24 atoms, 22 bands, 693 irreducible k-points): 32 s on 4 vCPUs (AMD EPYC).", "Together these used 24 vCPU-hours."]}}